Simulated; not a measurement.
{"formula": "Ba2InNbO6", "space_group": "P4/mmm", "property": "spin–orbit splittings at the band edges", "method": {"name": "r²SCAN with spin–orbit coupling", "program": "dft", "known_error": "In our tests on 11 semiconductors with no atom heavier than tellurium, r²SCAN's split-off energies were typically 5% under the measured ones (in Carrier and Wei, arXiv:cond-mat/0403409), while its gaps are usually too narrow, and its spin splittings have had only one test against measurement (Sakano et al., arXiv:1205.3005)."}, "notes": ["The bands, and so the gap, were made self-consistent with spin–orbit coupling, with no atom moved.", "The crystal has an inversion, which with time reversal keeps every level twofold, so no band's spins are split.", "The remaining notes are on the crystal's structure and ground state.", "The gap of an oxide of Zn, Cd, In or tetravalent Sn in r²SCAN is often half the real one."], "structure": {"cell": {"a": 4.141, "c": 8.43}, "sites": [["Ba", "2g", 0, 0, 0.2321], ["In", "1c", 0.5, 0.5, 0], ["Nb", "1d", 0.5, 0.5, 0.5], ["O", "2e", 0, 0.5, 0.5], ["O", "2f", 0, 0.5, 0], ["O", "2h", 0.5, 0.5, 0.2712]], "relaxed_in": "r²SCAN", "starting_structure": "a calculated one from the Alexandria database"}, "values": {"r²SCAN_gap_without_the_coupling_eV": 0.45, "r²SCAN_gap_with_the_coupling_eV": 0.45, "valence_top_at": "M", "conduction_bottom_at": "Γ", "valence_spin_splitting_meV": 0, "valence_spin_splitting_coefficient_α_eV_Å": 0, "conduction_spin_splitting_meV": 0, "conduction_spin_splitting_coefficient_α_eV_Å": 0}, "ground_state": {"method": "r²SCAN", "program": "dft", "energy_above_hull_meV_per_atom": 64, "magnetic_order": "none"}, "notes_on_the_results": {"notes": ["Without the coupling, neither edge is a threefold level that lies clear of the other bands, so no split-off energy is given.", "The remaining notes are on the crystal's structure and ground state.", "The crystal lies 64 meV per atom above another structure of this formula, one from the Materials Project in space group Fm-3m."]}, "run_times": {"this_property": ["r²SCAN+SOC single point with band energies (10 atoms, 100 k-points, with a search for the band edges over many further k-points): 11 s on 16 vCPUs (AMD EPYC)."]}}